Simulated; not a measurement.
{"formula": "SrTiNiP2", "space_group": "I-4m2", "property": "electric field gradients and quadrupole couplings", "method": {"name": "r²SCAN", "program": "our DFT code", "known_error": "In our tests on 74 crystals, 83 quadrupole couplings of various elements lay typically 10% from the measured ones, and within 25% four times in five, though small ones can be far off."}, "notes": ["The gradients are for atoms at rest. Vzz is the tensor's principal value of largest size. A coupling is the size of eQVzz/h, for the isotope's tabulated quadrupole moment Q (Stone, IAEA, INDC(NDS)-0833, 2021).", "The gradient at Ni is less sure than the known error says. In our repeats of gradients over 0.3 × 10²¹ V/m² that passed our other checks, our DFT code's and VASP's sizes differed by over a quarter at 17 of 48 sites of Ni and 12 of 44 of Ir, against 4% of all others."], "caution": "Some of these results are doubtful; see the notes after them.", "structure": {"cell": {"a": 3.887, "c": 12.423}, "sites": [["Sr", "2a", 0, 0, 0], ["Ti", "2c", 0, 0.5, 0.25], ["Ni", "2d", 0, 0.5, 0.75], ["P", "4e", 0, 0, 0.3588]], "relaxed_in": "r²SCAN", "starting_structure": "a calculated one from the Alexandria database"}, "values": {"sites": {"Sr": {"Vzz_1e21_V_per_m2": -2.89, "asymmetry": 0.0, "isotope": "87Sr", "quadrupole_coupling_size_MHz": 21.3, "highest_NQR_line_MHz": 3.55}, "Ti": {"Vzz_1e21_V_per_m2": 3.36, "asymmetry": 0.0, "Vzz_axis": "along c", "isotope": "49Ti", "quadrupole_coupling_size_MHz": 20.1, "highest_NQR_line_MHz": 4.3}, "Ni": {"Vzz_1e21_V_per_m2": 3.14, "asymmetry": 0.0, "isotope": "61Ni", "quadrupole_coupling_size_MHz": 12.3, "highest_NQR_line_MHz": 6.15}, "P": {"Vzz_1e21_V_per_m2": 3.92, "asymmetry": 0.96}}}, "ground_state": {"method": "r²SCAN", "program": "our DFT code", "energy_above_hull_meV_per_atom": 46, "magnetic_order": "none"}, "notes_on_the_results": {"notes": ["At Sr, Ni and P, a coarser mesh of k-points may change the gradient by up to a quarter, or by 0.04 × 10²¹ V/m² where it is small.", "Where the asymmetry is near 1, Vzz's sign and axis say little.", "The remaining notes are on the crystal's structure and ground state.", "The ground state's bands, in r²SCAN, touch or overlap only slightly, and that functional can close a real gap."]}, "run_times": {"this_property": ["Our DFT code, r²SCAN single point with electric field gradients, 2 runs (5 atoms): 28 s (2,048 k-points) and 41 s (3,969 k-points) on 4 vCPUs (AMD EPYC)."]}}